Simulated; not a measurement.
{"formula": "Y2Al3Si2", "space_group": "C2/m", "property": "surface energy and work function", "of": {"face": "(0 0 1)", "termination": "half a plane of Al, with Al at 0.85 Å and Y at 2.09 Å beneath it as cut"}, "method": {"name": "r²SCAN on a slab", "program": "dft", "known_error": "In our r²SCAN tests, work functions were 0.2 eV too low on average and up to 0.7 (37 faces of 16 crystals), and five elements' mean surface energies within 21% of measurement; compounds' are untested."}, "notes": ["The surface stress is rough: in our test on one face of a metal, it went from 0.8 to 1.9 N/m with the mesh and the thickness.", "The cut leaves half of one plane on each side, and a face that ends in a whole plane can have very different values.", "The cut breaks 24.3 Al–Al (2.77 to 3.07 Å), 19.5 Y–Al (3.02 to 3.23 Å) and 4.9 Al–Si (2.71 Å) bonds per nm², for the two new faces together.", "The slab is bare and stoichiometric. A learned potential (PET-OMat) chose its cut and starting positions, from which r²SCAN relaxed it. A reconstruction may have been missed, and no other thickness was tried."], "structure": {"cell": {"a": 10.169, "b": 4.04, "c": 6.61, "beta": 101.09}, "sites": [["Y", "4i", 0.3797, 0, 0.6778], ["Al", "2a", 0, 0, 0], ["Al", "4i", 0.3066, 0, 0.1317], ["Si", "4i", 0.092, 0, 0.6414]], "relaxed_in": "r²SCAN", "starting_structure": "a measured one from the Crystallography Open Database", "slab": {"atoms": 28, "thickness_A": 13.0, "surface_cell": {"a": 5.47, "b": 7.91, "gamma": 108.3}}}, "values": {"surface_energy_J_per_m2": 1.16, "work_function_eV": 4.41, "tensile_surface_stress_averaged_over_directions_N_per_m": 0.3, "outer_atoms_move_out_from_slab_middle_A": {"Al": -0.06}}, "ground_state": {"method": "r²SCAN", "program": "dft", "energy_above_hull_meV_per_atom": 0, "magnetic_order": "none"}, "notes_on_the_results": {"notes": ["Another cut of this face gives 1.25 J/m²."]}, "run_times": {"this_property": ["The learned potential PET-OMat, first guess at the structure, which DFT may not use (7 atoms): 8 s on 4 vCPUs (AMD EPYC).", "The learned potential PET-OMat, screening and relaxations of candidate slabs, 3 runs (at most 112 atoms): from 30 s (1 face) to 2.4 min (15 faces) on 16 vCPUs (AMD EPYC), summing to 3.4 min.", "r²SCAN relaxation in a fixed cell, 4 runs (cell with vacuum, 5 steps): from 12 s (14 atoms, 81 k-points) to 42 s (35 atoms, 28 k-points) on 16 vCPUs (AMD EPYC), summing to 2.0 min.", "r²SCAN single point, 8 runs: from 11 s (14 atoms, 196 k-points, cell with vacuum) to 55 s (42 atoms, 54 k-points, cell with vacuum) on 16 vCPUs (AMD EPYC), summing to 3.2 min.", "Together these used 2.3 vCPU-hours.", "These runs were for 4 cuts of its faces together."]}}